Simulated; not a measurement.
{"formula": "Ni4Rh4Pt", "space_group": "I4/mmm", "property": "optical response and colour of a metal", "method": {"name": "r²SCAN", "program": "dft", "known_error": "In our tests on 21 metals, its reflectance near 633 nm missed the measured one by 4 percentage points in the median, but by 19 to 28 in copper, TiN and AuAl₂, and in an earlier test by 38 in VN."}, "notes": ["The spectrum is that of independent particles, without local fields or spin–orbit coupling. The free electrons' damping isn't calculated, but taken as 0.1 eV. The transitions between bands are smeared by 0.1 eV, and their lifetimes, which would smooth peaks and dips, are left out.", "A reflectance is a flat surface's at normal incidence, and the colour is that of its mirror reflection in daylight. They and ε are means over polarisations. The film is free-standing and has that mean ε, and the sunlight is AM1.5G. The sphere is far smaller than the wavelength, and a value for a range is a mean over photon energy.", "These are the figures of the magnetic order that is given, and can change much with that order. The plasma energy and colour can be far off if the moments are false.", "The lowest plasmon is taken as the first energy at which ε₁ rises through zero with an ε₂ under 2, or under 5 if that zero is sharp.", "The remaining notes are on the crystal's structure and ground state.", "The magnetic orders were compared without spin–orbit coupling, which is strong on Rh, and can change which is lowest.", "r²SCAN can give a metal moments that are too large, or that the real one lacks, and can choose the wrong order."], "values": {"unscreened_plasma_energy_of_free_electrons_eV": 5.22, "least_unscreened_plasma_energy_over_polarisations_eV": 5.13, "polarisation_of_plasmon_and_onset": "none, as they are those of the mean ε", "lowest_plasmon_eV": null, "interband_onset_eV": null, "reflectance_percent": {"450 nm": 70, "550 nm": 72, "633 nm": 72, "650 nm": 72}, "permittivity_at_633_nm": {"ε1": -17, "ε2": 30}, "interband_ε2": {"0.5 eV": 172, "0.75 eV": 84, "1 eV": 58, "1.25 eV": 48, "1.5 eV": 40, "2 eV": 29, "3 eV": 14, "5 eV": 5.3}, "plasmonic_quality_−ε1/ε2_at_633_nm": 0.58, "colour_CIELAB": {"L*": 88, "a*": -1, "b*": 1, "C*": 2}, "sunlight_absorbed_by_an_opaque_piece_percent": 25, "daylight_through_a_10_nm_film_percent": 13, "width_of_hyperbolic_range_eV": 0.0, "absorption_of_a_small_sphere_in_water_um2_per_um3": {"400 to 700 nm": 9.8, "700 to 1350 nm": 2.6}, "mean_interband_ε2_from_800_to_2500_nm": 70}, "structure": {"cell": {"a": 7.916, "c": 3.677}, "sites": [["Ni", "8h", 0.3306, 0.3306, 0], ["Rh", "8i", 0.3319, 0, 0], ["Pt", "2a", 0, 0, 0]], "relaxed_in": "r²SCAN", "starting_structure": "a calculated one from the Alexandria database"}, "ground_state": {"method": "r²SCAN", "program": "dft", "energy_above_hull_meV_per_atom": 37, "magnetic_order": "ferromagnetic"}, "notes_on_the_results": {"notes": ["The free electrons' plasma energy is 5.22 eV (5.1 across c and 5.4 along c). The mean ε₁ first rises through zero at 8.35 eV, but with an ε₂ of 2.2 that is too damped to count as a plasmon. With such a loss a zero counts only if its width is under a fifth of its energy, and this one's width is 4.74 eV. The mean ε has no plasmon up to 24 eV.", "The mean ε₂ of the transitions between bands is already over 1 at 0.3 eV, the lowest energy that is looked at, so no onset is given.", "The absorption of a small sphere of it in water has no strong, clear peak between 0.5 and 5 eV, but rises to 99 μm² per μm³ by 5 eV. The sphere's plasmon needs ε₁ near −3.5 and a small ε₂."]}, "run_times": {"this_property": ["r²SCAN single point with independent-particle optics (9 atoms, 1,029 k-points, 168 bands, k·p interpolation between the k-points, spin-polarised): 86 s on 16 vCPUs (Intel Xeon)."]}}